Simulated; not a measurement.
{"case": "Se in place of N at the interface of Al₀.₂₅Ga₀.₇₅N on GaN(0001)", "method": "The results below are calculated by density functional theory, and not measured. Each follows the name of its functional. The learned potential PET-MAD relaxed 94 starting structures. From its lowest and displacements of the best, r²SCAN in our DFT code (PAW, 500 eV, Gaussian smearing of 0.1 eV) relaxed 21 to 0.02 eV/Å on a shifted 4×4 k-mesh, and gave the listed sites' values on 10×10. The cell keeps the clean superlattice's size. HSE06, also in our DFT code, ran on the whole cell at r²SCAN's structures. Its value is its difference from r²SCAN on 4×4, added to r²SCAN's. Taking that on 3×3 instead moves the energies and shifts that are given by up to 0.01 eV. Band edges are the bulk crystal's in the same functional, placed in the cell by the potential at its atoms. A site has spin only where a moment is given, but HSE06 also allows it on the others that have no wide gap. Nothing has spin–orbit coupling.", "check_against_measurements": "Eight partition energies, of B, P and As between Si or Ge and SiGe and of Be and Zn at junctions on GaAs and InP, were compared with values worked out from measured concentrations, after scaling to the measured alloy where that differed. r²SCAN had the preferred side right in all eight and missed them by 0.05 eV (root mean square), and HSE06 by 0.07 eV, against 0.12 eV for guessing no preference. Arsenic was tested only against Ge, and the values on Si are means over two ordered alloys, of which that with 25% Ge gave P no preference. No measurement tested the segregation energies to the interface itself, the shifts, the offsets, any interstitial, any other dopant or host, or any other sort of junction.", "numerical_checks": "In 13 cases at such junctions, r²SCAN single points in VASP came within 0.02 eV of our DFT code's for one segregation energy each and any shift, and a finer k-mesh moved those by up to 0.02 eV. A longer search found no lower site for that energy. In eight more, with Li, Na, Cu, Br, Tl, Pb, Sc and Cd, r²SCAN in VASP came within 0.03 eV.", "limits": "This is one ordered interface at 0 K, with one dopant atom in each cell. It has no steps, dislocations, vacancies, clusters or second phases, which can dominate a real sample, and nothing tests whether so much of the dopant would dissolve.", "interface": "Calculated figures here are r²SCAN's, unless another method is named. The cell is a coherent (0001) superlattice of 23 Å of GaN and 23 Å of Al₀.₂₅Ga₀.₇₅N, in the wurtzite structure, at r²SCAN's lattice constant of GaN (a = 3.183 Å). The Al₀.₂₅Ga₀.₇₅N is stretched by 0.7% in the plane. The Al₀.₂₅Ga₀.₇₅N is an ordered stand-in for the random alloy, in which every N has one Al and three Ga neighbours. The two interfaces have opposite polarisation charges, and the doped one, in the cell's middle, has the Al₀.₂₅Ga₀.₇₅N on the Ga-polar face. In the clean cell no carriers screen those charges, so an electron's energy changes by −0.09 eV/nm upwards through the GaN and by +0.09 through the Al₀.₂₅Ga₀.₇₅N. These fields depend on the layers' thicknesses, and a dopant's carriers can screen them. The atoms and the period were relaxed in r²SCAN from the ideal lattice's sites. No intermixed or stepped interface was tried, and there are no dislocations.", "definitions": "The segregation energy is that of the cell with Se on the lowest site found at the interface, less that with it on the lowest found in one side's interior, both in place of N. It is negative where the dopant prefers the interface, which reaches from about 4.4 Å under the boundary to 2.6 Å over it. The boundary is the height at which GaN, below, meets Al₀.₂₅Ga₀.₇₅N. The energies in sites count from that lowest site at the interface. Every cell is neutral and has one dopant, so in an interior too the dopants form a sheet. Its carriers can pass to the other side, 1 to 2 nm away, so that reference isn't a bulk crystal's at a set Fermi level. The shift is the rise that the dopant gives to the bands of Al₀.₂₅Ga₀.₇₅N against those of GaN, from the electrostatic potential at each side's deep atoms, followed along its slope to the boundary. Only one of the cell's two interfaces is doped. An offset is the edge of Al₀.₂₅Ga₀.₇₅N less that of GaN. It wasn't tried in place of Ga or Al or as an interstitial, where it may lie lower.", "warnings": ["There is no value at a lower density, so how far the results are from a lone dopant's is untested.", "Some of these results are doubtful; see the notes after them."], "dopant_density_in_1e14_per_cm2": 2.85, "segregation_energy_eV": {"from the interior of GaN": {"r2SCAN": -0.01, "HSE06": -0.01}, "from the interior of Al₀.₂₅Ga₀.₇₅N": {"r2SCAN": -0.2, "HSE06": -0.14}}, "band_offset_shift_eV": {"r2SCAN": null, "HSE06": null}, "lowest_site_at_the_interface": {"relaxed_in": "r2SCAN", "place": "the fourth atomic layer of GaN", "sort": "in place of N", "height_over_the_boundary_A": -4.2, "neighbours": "4 Ga at 2.31 to 2.35 Å", "replaces_atom": 59, "moment_muB": {"r2SCAN": 0.7}}, "partition_energy_eV": {"inside Al₀.₂₅Ga₀.₇₅N less inside GaN": {"r2SCAN": 0.19, "HSE06": 0.13}}, "band_offsets_eV": {"r2SCAN": {"clean": {"valence": -0.21, "conduction": 0.32}}, "HSE06": {"clean": {"valence": -0.21, "conduction": 0.3}}}, "sites": [{"relaxed_in": "r2SCAN", "place": "the interior of GaN", "sort": "in place of N", "height_over_the_boundary_A": -11.9, "neighbours": "4 Ga at 2.31 to 2.34 Å", "replaces_atom": 33, "moment_muB": {"r2SCAN": 0.7}, "counts_as_the_interface": false, "energy_eV": {"r2SCAN": 0.01, "HSE06": 0.01}}, {"relaxed_in": "r2SCAN", "place": "the sixth atomic layer of GaN", "sort": "in place of N", "height_over_the_boundary_A": -6.8, "neighbours": "4 Ga at 2.31 to 2.34 Å", "replaces_atom": 49, "moment_muB": {"r2SCAN": 0.7}, "counts_as_the_interface": false, "energy_eV": {"r2SCAN": 0.01}}, {"relaxed_in": "r2SCAN", "place": "the fourth atomic layer of GaN", "sort": "in place of N", "height_over_the_boundary_A": -4.2, "neighbours": "4 Ga at 2.31 to 2.35 Å", "replaces_atom": 59, "moment_muB": {"r2SCAN": 0.7}, "counts_as_the_interface": true, "energy_eV": {"r2SCAN": 0.0, "HSE06": 0.0}, "band_offset_shift_eV": {"r2SCAN": null, "HSE06": null}}, {"relaxed_in": "r2SCAN", "place": "the second atomic layer of GaN", "sort": "in place of N", "height_over_the_boundary_A": -1.6, "neighbours": "4 Ga at 2.31 to 2.34 Å", "replaces_atom": 67, "moment_muB": {"r2SCAN": 0.8}, "counts_as_the_interface": true, "energy_eV": {"r2SCAN": 0.03, "HSE06": 0.02}, "band_offset_shift_eV": {"r2SCAN": null, "HSE06": null}}, {"relaxed_in": "r2SCAN", "place": "the second atomic layer of GaN", "sort": "in place of N", "height_over_the_boundary_A": -1.6, "neighbours": "4 Ga at 2.31 to 2.35 Å", "replaces_atom": 65, "moment_muB": {"r2SCAN": 0.7}, "counts_as_the_interface": true, "energy_eV": {"r2SCAN": 0.04}, "band_offset_shift_eV": {"r2SCAN": null}}, {"relaxed_in": "r2SCAN", "place": "the first atomic layer of Al₀.₂₅Ga₀.₇₅N", "sort": "in place of N", "height_over_the_boundary_A": 1.0, "neighbours": "4 Ga at 2.32 to 2.33 Å", "replaces_atom": 75, "moment_muB": {"r2SCAN": 0.9}, "counts_as_the_interface": true, "energy_eV": {"r2SCAN": 0.04}, "band_offset_shift_eV": {"r2SCAN": null}}, {"relaxed_in": "r2SCAN", "place": "the interior of Al₀.₂₅Ga₀.₇₅N", "sort": "in place of N", "height_over_the_boundary_A": 11.2, "neighbours": "3 Ga at 2.32 Å and 1 Al at 2.32 Å", "replaces_atom": 107, "moment_muB": {"r2SCAN": 0.9}, "counts_as_the_interface": false, "energy_eV": {"r2SCAN": 0.26}}, {"relaxed_in": "r2SCAN", "place": "the interior of Al₀.₂₅Ga₀.₇₅N", "sort": "in place of N", "height_over_the_boundary_A": 11.3, "neighbours": "1 Al at 2.31 Å and 3 Ga at 2.32 to 2.34 Å", "replaces_atom": 105, "moment_muB": {"r2SCAN": 0.9}, "counts_as_the_interface": false, "energy_eV": {"r2SCAN": 0.2, "HSE06": 0.14}}], "change_in_an_electrons_potential_energy": {"about": "In r²SCAN, with the dopant on that lowest site: the median over the other atoms in slices of 4 Å, against the deep atoms of GaN.", "height_over_the_boundary_A": [-22, -18, -14, -10, -6, -2, 2, 6, 10, 14, 18, 22], "eV": [0.08, 0.06, 0.04, -0.02, -0.04, -0.05, 0.02, 0.05, 0.06, 0.07, 0.08, 0.08]}, "why_null": ["For r²SCAN's shift, HSE06's shift and a shift in sites: the doped cell has a partly filled band or bent bands, so that the shift depends on where it's read."], "structures": {"about": "Cartesian positions in Å, both relaxed in r²SCAN. The doped one has the lowest site at the interface, and began from PET-MAD's relaxed structure. Atoms count from 1.", "cell": [[6.3656, 0.0, 0.0], [-3.1828, 5.5127, 0.0], [0.0, 0.0, 46.383]], "boundary_z": 23.05, "clean": ["N -0.001 1.840 0.713", "N -1.591 4.593 0.712", "N 3.182 1.838 0.668", "N 1.589 4.593 0.713", "Ga 1.595 0.922 1.338", "Ga 4.768 0.922 1.338", "Ga -0.001 3.675 1.350", "Ga 3.181 3.670 1.338", "N 1.592 0.920 3.293", "N 4.771 0.920 3.293", "N -0.001 3.675 3.301", "N 3.181 3.673 3.293", "Ga -0.001 1.837 3.931", "Ga -1.594 4.595 3.931", "Ga 3.181 1.838 3.934", "Ga 1.591 4.595 3.931", "N -0.001 1.837 5.886", "N -1.593 4.594 5.886", "N 3.181 1.838 5.888", "N 1.591 4.594 5.886", "Ga 1.590 0.919 6.523", "Ga 4.773 0.919 6.524", "Ga -0.001 3.675 6.521", "Ga 3.181 3.676 6.523", "N 1.590 0.919 8.478", "N 4.773 0.919 8.478", "N -0.002 3.675 8.477", "N 3.181 3.675 8.478", "Ga -0.001 1.838 9.114", "Ga -1.593 4.594 9.114", "Ga 3.181 1.838 9.114", "Ga 1.590 4.594 9.114", "N -0.001 1.838 11.069", "N -1.593 4.594 11.069", "N 3.182 1.838 11.069", "N 1.590 4.594 11.069", "Ga 1.590 0.919 11.705", "Ga 4.773 0.919 11.706", "Ga -0.002 3.675 11.706", "Ga 3.181 3.675 11.705", "N 1.590 0.919 13.660", "N 4.773 0.919 13.660", "N -0.001 3.676 13.660", "N 3.181 3.676 13.660", "Ga -0.001 1.838 14.297", "Ga -1.593 4.594 14.297", "Ga 3.182 1.838 14.297", "Ga 1.590 4.594 14.297", "N -0.001 1.838 16.252", "N -1.592 4.594 16.251", "N 3.181 1.838 16.251", "N 1.590 4.594 16.252", "Ga 1.590 0.919 16.888", "Ga 4.773 0.919 16.888", "Ga -0.001 3.676 16.890", "Ga 3.181 3.676 16.888", "N 1.590 0.919 18.842", "N 4.773 0.919 18.842", "N -0.001 3.676 18.845", "N 3.181 3.676 18.842", "Ga -0.001 1.837 19.480", "Ga -1.594 4.595 19.480", "Ga 3.181 1.838 19.478", "Ga 1.591 4.595 19.480", "N -0.001 1.835 21.436", "N -1.595 4.596 21.436", "N 3.181 1.838 21.430", "N 1.593 4.596 21.436", "Ga 1.592 0.920 22.075", "Ga 4.771 0.920 22.074", "Ga -0.001 3.675 22.064", "Ga 3.182 3.674 22.075", "N 1.621 0.937 24.034", "N 4.742 0.937 24.034", "N -0.001 3.675 24.010", "N 3.182 3.640 24.034", "Ga -0.001 1.838 24.651", "Ga -1.592 4.594 24.651", "Al 3.182 1.838 24.638", "Ga 1.590 4.594 24.651", "N 0.000 1.873 26.607", "N -1.561 4.576 26.607", "N 3.182 1.838 26.532", "N 1.560 4.576 26.607", "Ga 1.597 0.923 27.211", "Ga 4.767 0.923 27.212", "Al 0.000 3.675 27.207", "Ga 3.182 3.668 27.211", "N 1.624 0.938 29.168", "N 4.741 0.938 29.168", "N 0.000 3.675 29.098", "N 3.182 3.637 29.168", "Ga 0.000 1.844 29.773", "Ga -1.586 4.591 29.772", "Al 3.183 1.838 29.773", "Ga 1.586 4.591 29.773", "N 0.000 1.875 31.730", "N -1.559 4.575 31.729", "N 3.183 1.838 31.663", "N 1.559 4.575 31.730", "Ga 1.597 0.922 32.336", "Ga 4.769 0.922 32.336", "Al 0.000 3.675 32.334", "Ga 3.183 3.669 32.336", "N 1.624 0.938 34.292", "N 4.742 0.938 34.292", "N 0.000 3.675 34.224", "N 3.183 3.638 34.292", "Ga 0.000 1.844 34.898", "Ga -1.586 4.591 34.898", "Al 3.183 1.838 34.897", "Ga 1.586 4.591 34.898", "N 0.000 1.876 36.855", "N -1.559 4.575 36.855", "N 3.183 1.838 36.787", "N 1.559 4.575 36.855", "Ga 1.596 0.922 37.460", "Ga 4.769 0.922 37.460", "Al 0.000 3.675 37.459", "Ga 3.182 3.669 37.460", "N 1.623 0.938 39.417", "N 4.742 0.938 39.417", "N 0.000 3.676 39.350", "N 3.182 3.638 39.417", "Ga 0.000 1.844 40.023", "Ga -1.586 4.591 40.023", "Al 3.182 1.838 40.020", "Ga 1.586 4.591 40.023", "N -0.001 1.876 41.980", "N -1.559 4.575 41.980", "N 3.182 1.838 41.909", "N 1.558 4.575 41.980", "Ga 1.597 0.923 42.584", "Ga 4.767 0.923 42.584", "Al -0.001 3.675 42.585", "Ga 3.182 3.668 42.584", "N 1.625 0.939 44.540", "N 4.738 0.939 44.540", "N -0.001 3.675 44.478", "N 3.182 3.635 44.540", "Ga -0.001 1.842 45.144", "Ga -1.589 4.592 45.143", "Al 3.182 1.838 45.152", "Ga 1.587 4.592 45.144"], "doped": ["N 0.000 1.838 0.679", "N -1.590 4.592 0.679", "N 3.183 1.836 0.634", "N 1.590 4.592 0.679", "Ga 1.596 0.921 1.294", "Ga 4.769 0.921 1.294", "Ga 0.000 3.674 1.305", "Ga 3.183 3.668 1.294", "N 1.593 0.919 3.243", "N 4.772 0.919 3.243", "N 0.000 3.674 3.250", "N 3.183 3.672 3.243", "Ga 0.000 1.835 3.870", "Ga -1.593 4.593 3.870", "Ga 3.183 1.836 3.874", "Ga 1.592 4.593 3.870", "N 0.000 1.836 5.818", "N -1.592 4.593 5.818", "N 3.182 1.836 5.822", "N 1.592 4.593 5.818", "Ga 1.590 0.917 6.446", "Ga 4.775 0.917 6.446", "Ga 0.000 3.674 6.443", "Ga 3.182 3.675 6.446", "N 1.590 0.917 8.394", "N 4.775 0.917 8.394", "N 0.000 3.674 8.392", "N 3.183 3.676 8.394", "Ga 0.000 1.838 9.021", "Ga -1.590 4.592 9.022", "Ga 3.183 1.836 9.014", "Ga 1.590 4.592 9.022", "N 0.000 1.839 10.972", "N -1.589 4.591 10.972", "N 3.182 1.836 10.959", "N 1.589 4.591 10.972", "Ga 1.595 0.920 11.589", "Ga 4.770 0.920 11.589", "Ga 0.000 3.674 11.609", "Ga 3.182 3.669 11.589", "N 1.599 0.922 13.534", "N 4.765 0.923 13.534", "N 0.000 3.674 13.574", "N 3.182 3.664 13.534", "Ga 0.000 1.809 14.159", "Ga -1.616 4.607 14.158", "Ga 3.182 1.836 14.201", "Ga 1.615 4.607 14.159", "N 0.000 1.798 16.110", "N -1.625 4.612 16.110", "N 3.182 1.836 16.156", "N 1.624 4.612 16.110", "Ga 1.596 0.921 16.825", "Ga 4.768 0.921 16.826", "Ga 0.000 3.674 16.486", "Ga 3.182 3.668 16.825", "N 1.629 0.939 18.778", "N 4.736 0.940 18.778", "Se 0.000 3.674 18.832", "N 3.182 3.631 18.778", "Ga 0.000 1.515 19.662", "Ga -1.870 4.754 19.662", "Ga 3.182 1.837 19.484", "Ga 1.869 4.754 19.662", "N -0.001 1.826 21.589", "N -1.601 4.599 21.588", "N 3.182 1.837 21.476", "N 1.600 4.599 21.589", "Ga 1.606 0.927 22.207", "Ga 4.758 0.927 22.208", "Ga 0.000 3.674 22.162", "Ga 3.182 3.656 22.207", "N 1.629 0.940 24.154", "N 4.735 0.940 24.154", "N 0.000 3.674 24.117", "N 3.182 3.630 24.154", "Ga -0.001 1.841 24.753", "Ga -1.588 4.591 24.753", "Al 3.182 1.837 24.763", "Ga 1.587 4.591 24.753", "N 0.000 1.872 26.704", "N -1.561 4.576 26.704", "N 3.182 1.837 26.643", "N 1.561 4.576 26.704", "Ga 1.595 0.920 27.304", "Ga 4.770 0.920 27.304", "Al 0.000 3.674 27.296", "Ga 3.182 3.669 27.304", "N 1.624 0.937 29.253", "N 4.741 0.937 29.253", "N 0.000 3.674 29.181", "N 3.182 3.637 29.253", "Ga 0.000 1.843 29.847", "Ga -1.586 4.590 29.847", "Al 3.182 1.837 29.847", "Ga 1.585 4.590 29.847", "N 0.000 1.874 31.797", "N -1.559 4.574 31.797", "N 3.182 1.837 31.731", "N 1.558 4.574 31.797", "Ga 1.596 0.921 32.393", "Ga 4.769 0.921 32.393", "Al 0.000 3.674 32.392", "Ga 3.183 3.668 32.393", "N 1.624 0.937 34.343", "N 4.741 0.937 34.343", "N 0.000 3.674 34.276", "N 3.183 3.637 34.343", "Ga 0.000 1.843 34.938", "Ga -1.586 4.590 34.938", "Al 3.183 1.837 34.937", "Ga 1.586 4.590 34.938", "N 0.000 1.874 36.888", "N -1.559 4.574 36.888", "N 3.183 1.837 36.821", "N 1.559 4.574 36.888", "Ga 1.596 0.921 37.484", "Ga 4.769 0.921 37.484", "Al 0.000 3.674 37.483", "Ga 3.183 3.668 37.484", "N 1.623 0.936 39.433", "N 4.742 0.936 39.433", "N 0.000 3.674 39.367", "N 3.183 3.637 39.433", "Ga 0.000 1.843 40.029", "Ga -1.586 4.590 40.029", "Al 3.183 1.837 40.027", "Ga 1.586 4.590 40.029", "N 0.000 1.874 41.980", "N -1.559 4.574 41.980", "N 3.183 1.837 41.910", "N 1.559 4.574 41.980", "Ga 1.598 0.922 42.574", "Ga 4.767 0.922 42.574", "Al 0.000 3.674 42.575", "Ga 3.183 3.667 42.574", "N 1.626 0.938 44.523", "N 4.739 0.938 44.523", "N 0.000 3.674 44.461", "N 3.183 3.634 44.523", "Ga 0.000 1.841 45.116", "Ga -1.588 4.591 45.116", "Al 3.183 1.836 45.125", "Ga 1.588 4.591 45.116"]}, "notes_on_the_results": {"warnings": ["The cell's built-in field acts on any carriers that the dopant frees, so its values depend on the layers' thickness.", "The cell is so narrow that on a main site, in r²SCAN, Se presses one of its neighbours to 2.57 Å from one of its copy's, against 3.17 Å in the clean cell. So the results may be far from a lone dopant's."]}, "run_times": ["r²SCAN relaxation in our DFT code, 30 runs (144 atoms): 77 to 574 s each on 16 vCPUs (AMD EPYC).", "search of the dopant's sites with the learned potential PET-MAD (144 atoms): 331 s on 16 vCPUs (AMD EPYC).", "r²SCAN single point in our DFT code, 19 runs (144 atoms): 50 to 568 s each on 16 vCPUs (AMD EPYC, Intel Xeon).", "run in our DFT code that needed a larger machine, 8 runs (144 atoms): 566 to 1,637 s each on 60 vCPUs (AMD EPYC, Intel Xeon).", "r²SCAN single point in our DFT code, 8 runs (144 atoms): 465 to 1,623 s each on 60 vCPUs (AMD EPYC, Intel Xeon).", "run in our DFT code that needed a larger machine (144 atoms): 211 s on 16 vCPUs (AMD EPYC).", "HSE06 single point in our DFT code, 5 runs (144 atoms): 93 to 794 s each on 60 vCPUs (AMD EPYC, Intel Xeon).", "HSE06 single point in our DFT code (144 atoms): 199 s on 16 vCPUs (AMD EPYC).", "HSE06 single point in our DFT code, 4 runs (144 atoms): 325 to 517 s each on 32 vCPUs (AMD EPYC).", "r²SCAN band edges of a bulk crystal in our DFT code, 4 runs (4 to 16 atoms): 6 to 23 s each on 16 vCPUs (AMD EPYC).", "HSE06 band edges of a bulk crystal in our DFT code, 2 runs (4 to 16 atoms): 10 to 40 s each on 16 vCPUs (AMD EPYC)."]}